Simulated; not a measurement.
{"formula": "TiNiSb", "space_group": "F-43m", "property": "the band gap in the modified Becke–Johnson potential, a semilocal stand-in for a hybrid", "method": {"name": "the mBJ potential, starting from the crystal as relaxed in r²SCAN", "program": "VASP 6.6.1", "run_in": "mBJ", "in_general": "Tran and Blaha's potential (2009) is made for gaps. It is self-consistent on the ground state's structure and magnetic order, without spin–orbit coupling. In our tests against measured gaps, it erred by 0.2 eV without bias for 29 common s–p semiconductors, where r²SCAN was 0.55 too low. mBJ averaged 0.7 too low for wide-gap insulators, 0.4 for empty d shells and 1.3 for copper(I). Open d shells can be far off. VASP gives the potential and its levels, and our own scripts find the band edges.", "caveats": ["The authors of mBJ fitted its two parameters to the measured band gaps of 23 solids, and this crystal may have been among them."]}, "values": {"band_gap_in_mBJ_in_eV": 0, "excess_of_the_least_direct_gap_over_the_band_gap_in_mBJ_in_eV": null}, "structure": {"cell": {"a": 5.917}, "sites": [["Ti", "4a", 0, 0, 0], ["Ni", "4c", 0.25, 0.25, 0.25], ["Sb", "4b", 0.5, 0.5, 0.5]], "relaxed_in": "r²SCAN", "starting_structure": "a measured one from the Crystallography Open Database"}, "notes_on_the_results": {"notes": ["Band gap in mBJ, by VASP, on the structure and in the magnetic order that r²SCAN gave: none, as the valence and conduction bands overlap, by at least 0.58 eV. It keeps the ground state's symmetry and order of moments, so a gapped state with the orbitals or the charges ordered otherwise would be missed.", "The potential's strength c, which follows from the cell's mean of |∇ρ|/ρ, is 1.19. Becke and Johnson's own potential has c = 1.", "Band gap in r²SCAN itself, by our DFT code in the ground state: none, as the valence and conduction bands overlap, by at least 0.55 eV.", "Moments within atomic spheres in mBJ: Ti 0.18 μB (r²SCAN has 0.46)."]}, "run_times": {"this_calculation": ["VASP, mBJ ground state and band-edge search, including its r²SCAN start (6 atoms, 256 k-points, spin-polarised): 8.0 min on 16 vCPUs (Intel Xeon)."]}}